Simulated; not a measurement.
{"formula": "TbCoSi3", "space_group": "I4mm", "property": "electric field gradients and quadrupole couplings", "method": {"name": "r²SCAN", "program": "our DFT code", "known_error": "In our tests on 74 crystals, 83 quadrupole couplings of various elements lay typically 10% from the measured ones, and within 25% four times in five, though small ones can be far off."}, "notes": ["The gradients are for atoms at rest. Vzz is the tensor's principal value of largest size. A coupling is the size of eQVzz/h, for the isotope's tabulated quadrupole moment Q (Stone, IAEA, INDC(NDS)-0833, 2021). A site's number counts its element's sites in the structure's order.", "In our tests on five metals of lanthanides with 4f in the core, each relaxed in both codes, our DFT code's and VASP's gradients at atoms other than the lanthanide and Pt differed by up to a quarter, and small ones and their asymmetries by more.", "Any hyperfine field from the 4f moments of Tb is left out.", "The remaining notes are on the crystal's structure and ground state.", "Tb is calculated as trivalent, with its 4f electrons held in the core, so their moment and levels are left out. Its PAW file is pslibrary's, regenerated with an added f projector that was set by agreement with VASP."], "caution": "Some of these results are doubtful; see the notes after them.", "structure": {"cell": {"a": 4.042, "c": 9.482}, "sites": [["Tb", "2a", 0, 0, 0], ["Co", "2a", 0, 0, 0.3434], ["Si", "2a", 0, 0, 0.5754], ["Si", "4b", 0, 0.5, 0.2423]], "relaxed_in": "r²SCAN", "starting_structure": "a calculated one from the Materials Project"}, "values": {"sites": {"Tb": {"Vzz_1e21_V_per_m2": null}, "Co": {"Vzz_1e21_V_per_m2": -1.62, "asymmetry": 0.0, "Vzz_axis": "along c (towards a neighbouring Si)", "isotope": "59Co", "quadrupole_coupling_size_MHz": 16.4, "highest_NQR_line_MHz": 3.52}, "Si1": {"Vzz_1e21_V_per_m2": -3.52, "asymmetry": 0.0}, "Si2": {"Vzz_1e21_V_per_m2": 5.7, "asymmetry": 0.31}}}, "ground_state": {"method": "r²SCAN", "program": "our DFT code", "energy_above_hull_meV_per_atom": 0, "magnetic_order_without_4f_moments": "none"}, "notes_on_the_results": {"notes": ["In 10²¹ V/m², Vzz comes out as +3.89 (asymmetry 0.00) at Tb. That isn't given as a value, since the 4f electrons are frozen as a round shell, which leaves out their own gradient.", "By Löwdin's projections, Co's d orbitals hold 8.10 electrons, and dxy + dx²−y² − (dxz + dyz)/2 − dz² is −0.03, with z along the axis of Vzz. These counts move charge from anions to cations, so they compare only between sites with like neighbours, and to about 0.03 electron. A positive imbalance makes Vzz more positive, but uneven p orbitals, which aren't counted, often outweigh it.", "At Si1 and Si2, a coarser mesh of k-points may change the gradient by up to a quarter, or by 0.04 × 10²¹ V/m² where it is small."]}, "run_times": {"this_property": ["Our DFT code, r²SCAN single point with electric field gradients, 2 runs (5 atoms): 19 s (3,087 k-points) and 27 s (4,800 k-points) on 4 vCPUs (AMD EPYC).", "Our DFT code, r²SCAN single point (5 atoms, 1,152 k-points): 10 s on 4 vCPUs (AMD EPYC).", "Together these used 3.7 vCPU-minutes."]}}